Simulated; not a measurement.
{"formula": "LiCuF4", "space_group": "P2_1/c", "property": "lattice thermal conductivity", "of": {"temperature_K": 300}, "method": {"name": "the phonons' Boltzmann equation with three-phonon, four-phonon and isotope scattering, and wave-like tunnelling between branches, on forces from r²SCAN", "program": "The DFT code, phono3py 4.13 and FourPhonon 1.3, with our own scripts for the force constants", "known_error": "In our tests near 300 K, some in PBEsol, crystals that were too anharmonic for this method or had imaginary modes came out at 0.3 to 4 times the measured value."}, "notes": ["The crystal is taken as perfectly ordered, and any mixing of its elements on one kind of site, as in a solid solution, would usually lower the conductivity, and greatly if their masses differ widely.", "An element's sites are numbered in the order in which the structure lists them.", "Wavevectors q are in the reciprocal axes of the conventional cell.", "The remaining notes are on the crystal's structure and ground state.", "In our tests on oxides and fluorides of Cu or Ag that is beyond divalent, the gap in r²SCAN was typically 45 to 65% narrower than HSE06's, which may itself be too wide."], "caution": "Some of these results are doubtful; see the notes after them.", "structure": {"cell": {"a": 5.562, "b": 4.719, "c": 5.785, "beta": 119.79}, "sites": [["Li", "2a", 0, 0, 0], ["Cu", "2d", 0.5, 0, 0.5], ["F", "4e", 0.1835, 0.1906, 0.3619], ["F", "4e", 0.3458, 0.7085, 0.7063]], "relaxed_in": "r²SCAN", "starting_structure": "a calculated one from the Materials Project"}, "values": {"conductivity_W_per_m_K": null}, "ground_state": {"method": "r²SCAN", "program": "dft", "energy_above_hull_meV_per_atom": 56, "magnetic_order": "none"}, "notes_on_the_results": {"notes": ["The conductivity isn't settled, since at 300 K the calculated widths of its phonons are on average 33.0% of their frequencies, counting none as over 100%, and we trust this perturbation theory only up to 8%. Without four-phonon scattering, whose calculated rates are unsure once they are so high, the mean width would be 6.8%. The fitted force constants give no imaginary phonon.", "The solution itself came to 0.90 W/(m K), as a mean over directions. That and the figures below may be far off, and count as no values. In our tests, crystals that were too anharmonic mostly came out at 0.4 to 0.9 times their measured conductivities, but CuI at 4 times. The force constants were fitted to the forces in 118 randomly displaced supercells, with Born charges found by perturbation theory with r²SCAN.", "By direction, the solution came to 0.83 W/(m K) along a, 0.67 along b and 0.94 along c, and its principal values are 0.67, 0.74 and 1.27. The lowest lies along b.", "The heat capacity is 3.08 MJ/(m³ K). In displacements as large as classical thermal motion's, the cubic forces are 20% of the harmonic ones. The strongest bonds set that figure, which says little of a loosely held atom. Over all the modes, most of which carry little heat, the phonons' widths are on average 33.0% of their frequencies, and would be 6.8% without four-phonon scattering. Four-phonon collisions make 35% of the scattering of those that carry the heat.", "Half of the heat is carried by phonons below 58 cm⁻¹, and nine tenths below 301, in a spectrum that reaches 678 and whose widest gap runs from 374 to 457. Half is carried by free paths of over 2.1 nm, in modes that hold 1.3% of the heat capacity. Half is carried by phonons that are faster than 2.5 km/s, and half by those that live longer than 0.77 ps. These medians follow whichever modes still carry the heat, so more scattering can raise them.", "By frequency, in steps of 50 cm⁻¹ from zero, the shares of the heat are 43, 35, 4, 2, 0, 5, 3, 1, 0 and 2%, with 5% above 500. By branch, counted from the lowest at each wavevector, the first 6 carry 31, 21, 24, 4, 1 and 0%, and the other 30 together 19%.", "These are the 8 modes with the largest shares of the heat on this mesh of 729 wavevectors, each with its number of equivalent wavevectors, its frequency, speed and lifetime, and their joint share: branch 3 at q = (1/9, 0, 0), ×2, 41 cm⁻¹, 5.3 km/s, 7.6 ps, 6.2%; branch 3 at q = (0, 0, 1/9), ×2, 39 cm⁻¹, 5.2 km/s, 4.3 ps, 3.4%; branch 1 at q = (1/9, 1/9, −1/9), ×4, 16 cm⁻¹, 1.6 km/s, 21 ps, 2.7%; branch 3 at q = (0, 1/9, 1/9), ×4, 50 cm⁻¹, 4.6 km/s, 1.8 ps, 2.0%; branch 1 at q = (1/9, 1/9, 0), ×4, 24 cm⁻¹, 2.6 km/s, 5.0 ps, 1.8%; branch 1 at q = (1/9, 0, −1/9), ×2, 20 cm⁻¹, 2.8 km/s, 7.8 ps, 1.7%; branch 2 at q = (0, 0, 1/9), ×2, 21 cm⁻¹, 2.9 km/s, 6.6 ps, 1.6%; branch 3 at q = (1/9, 1/9, 0), ×4, 48 cm⁻¹, 4.6 km/s, 1.4 ps, 1.6%. The modes nearest Γ also stand for the longer waves that the mesh misses, so their shares, and those of the lowest frequencies, depend on the mesh. The four-phonon rates are sampled at random, so the lifetime and share of a mode that is scattered mostly that way can be far off.", "It would be 78% higher without four-phonon scattering, the same with one isotope of each element, and the same by relaxation times. The rise without four-phonon scattering is more than those collisions' share suggests, partly since it rests on modes with little other scattering, which are sampled coarsely. Tunnelling between modes gives 42% of it, or 0.38 W/(m K), which is left out of the shares of the heat above. Our own correction for the longest sound waves, which phono3py's mesh samples poorly, gives 7% of the conductivity. In grains of 100 nm, whose walls scatter every phonon, it is 0.86 W/(m K), or 96% as much. That includes 0.38 W/(m K) of tunnelling, which was calculated again with the walls' scattering added to the modes' widths. Of the heat in those grains, tunnelling aside, half is carried below 63 cm⁻¹ and nine tenths below 317, and the lowest three branches carry 74%. With tunnelling, the conductivity within such a grain is 0.78 W/(m K) along a, 0.65 along b and 0.90 along c. Tunnelling isn't calculated again for the mean values without four-phonon scattering and with one isotope of each element, but is held at 0.38 W/(m K).", "By the fitted force constants, the lowest optical mode at Γ is 75 cm⁻¹, with 100% of its kinetic energy on F (61% on F2 and 39% on F1); and the lowest mode of the waves that double the cell, at q = (1/2, 0, 0), is 62 cm⁻¹, moving the atoms mostly along c, with 50% of its kinetic energy on F (27% on F2 and 24% on F1) and 50% on Cu. A mode can be low because its atoms are heavy, so these shares needn't show which atom is held most loosely.", "At 300 K its phonons are strongly damped. Heat then also shifts their frequencies, which is left out, and can change the value by a third or more.", "A separate calculation of its harmonic spectrum, by frozen waves, found no imaginary mode at its own wavevectors.", "The remaining notes are on the crystal's structure and ground state.", "The crystal lies 56 meV per atom above another structure of this formula, one from the Materials Project in space group P2_1/c too but with its atoms arranged differently."]}, "run_times": {"this_property": ["Drawing of randomly displaced supercells: 2 s on 4 vCPUs (AMD EPYC).", "r²SCAN single point, 96 runs: from 5 s (60 atoms, 12 k-points) to 31 s (60 atoms, 16 k-points) on 16 vCPUs, summing to 22 min.", "r²SCAN single point, 26 runs (36 atoms): from 17 s to 39 s (both of those: 18 k-points) on 4 vCPUs (Intel Xeon), summing to 10 min.", "r²SCAN DFPT permittivity and Born charges with their ground state (12 atoms, 192 k-points, further k-points of its own for the field's response): 36 s on 16 vCPUs (Intel Xeon).", "phono3py and FourPhonon, phonon Boltzmann transport with three-phonon scattering and randomly sampled four-phonon processes, after a fit of force constants to given forces (12 atoms, 729 three-phonon q-points): 4.3 min on 16 vCPUs (AMD EPYC).", "Together these used 7.7 vCPU-hours."]}}